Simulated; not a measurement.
{"material": "NbRh₃ on AlGaAs₂(110)", "family": "metallic compounds on III–V and II–VI semiconductors", "design": {"semiconductor": "AlGaAs2", "face": "(110)", "contact": "NbRh3"}, "name": "NbRh₃ on AlGaAs₂(110)", "semiconductor": "AlGaAs2", "semiconductor_face": "(110)", "contact": "NbRh3", "contact_structure": "relaxed from COD 1539040", "contact_space_group": "Pm-3m", "spin": "none, so any magnetic order is left out", "terminating_element": null, "segregated_element": null, "method": "Periodic cells of alternating semiconductor and contact, each with two interfaces and its own orientation of the contact, which takes the strain. The learned potential PET-MAD chose each cell's endings and arrangement. Our DFT code then relaxed all but the semiconductor's middle in r²SCAN (PAW, 480 eV). A barrier joins r²SCAN's Fermi level to the bulk's HSE06 band edges through the electrostatic potential in that middle, with spin–orbit coupling in the valence edge. It and the interface energy are means of the cell's two interfaces. The interface energy is against the bulk semiconductor and the strained contact, whose strain energy is the learned potential's, at the chemical potentials given, which are in the middle of any range that is left free, and against the pure element for any added atoms. That with no reservoir has each cell at the potentials that favour it least, of those that the two crystals allow with the difference between the two mixed elements held as given. A relaxation has settled once its forces are under 0.12 eV/Å and the next step promises under 0.03 eV, or once they are under 0.35 eV/Å and two steps have gained under 0.03 eV.", "check_against_measurements": {"summary": "This method failed its comparison with measurements on such contacts. Against 47 published barriers of cleanly laid contacts on III–V crystals, nearly all pure metals and two on an antimony-covered face, it was 0.30 eV off (root mean square), and 0.19 eV too low on average. The difference between two contacts on one crystal was 0.22 eV off, which is worse than the 0.17 eV of predicting none, though the difference between two semiconductors under one metal did beat that. These compounds, the ordered alloys and interface energies are unchecked. So these values are this method's, and aren't known to be a real contact's.", "properties": {}}, "notes": ["arsenic's chemical potential is against its layers as r²SCAN relaxed them, which lie much further apart than in grey arsenic", "every interface is clean and at 0 K; the search lets the outer 3 to 4 Å of each crystal mix, which for a reactive metal can take up most or all of the contact, as that may be only 11 Å thick", "the search is short and can miss the lowest arrangement, and the barriers have no image lowering or band bending", "the k-mesh is shifted to leave out the zone's centre, so states at a band's very edge aren't sampled; a negative barrier means that the Fermi level lies in the band, and its size is rough", "VASP supplied the band edges' small steps from the k-mesh to the true extrema, and the spin–orbit shift", "the two mixed elements' chemical potentials differ as the energies of formation of AlAs and GaAs do, or as nearly as the contact allows", "AlGaAs₂ is an ordered crystal, which stands for the alloy with equal parts", "a parent compound's calculated gap is 0.2 to 0.4 eV too narrow, so this crystal's is probably narrower than the real alloy's"], "caution": "Some of these results are doubtful; see the notes after them.", "electron_barrier_eV": 0.82, "hole_barrier_eV": 0.92, "hse06_band_gap_eV": 1.74, "interface_energy_J_per_m2": 0.33, "interface_energy_with_no_reservoir_J_per_m2": 0.88, "values_are": "means over the cells", "cells_without_a_result": 0, "barrier_standard_error_eV": 0.08, "barrier_standard_error_is": "from the 0.14 eV by which such a contact's cells usually scatter", "chemical_potentials_against_the_elements_eV": {"Al": -0.79, "Ga": -0.45, "As": -0.45, "Nb": -1.15, "Rh": -0.38}, "cells": [{"contact_face": "(100)", "contact_strains_percent": [3.8, -2.3], "area_angstrom2": 91.0, "formula": "Al30As54Ga24Nb18Rh66", "electron_barrier_eV": 0.79, "hole_barrier_eV": 0.95, "interface_energy_J_per_m2": 0.27, "k_mesh": [4, 2, 1], "largest_force_eV_per_angstrom": 0.052, "relaxation_settled": true, "thickest_mixed_layer_angstrom": 0.0, "contact_atoms": 84, "contact_atoms_over_3.6_angstrom_from_the_semiconductors": 42, "structure_from_the_learned_potential": {"lattice_angstrom": [[8.029, 0.0, 0.0], [0.0, 11.333, 0.0], [-4.022, 1.892, 39.708]], "species": ["Nb", "Nb", "Rh", "Rh", "Rh", "Rh", "Nb", "Nb", "Rh", "Rh", "Nb", "Nb", "Rh", "Rh", "Rh", "Rh", "Rh", "Rh", "Rh", "Rh", "Rh", "Rh", "Rh", "Rh", "As", "As", "As", "Al", "Al", "Al", "Al", "Al", "As", "As", "Ga", "As", "As", "As", "As", "Ga", "Ga", "Ga", "Al", "Al", "As", "As", "Al", "Al", "As", "As", "Ga", "As", "Ga", "As", "Ga", "As", "Ga", "As", "Al", "Al", "Al", "Al", "As", "As", "As", "As", "Ga", "As", "Ga", "As", "Ga", "As", "Ga", "As", "Al", "Al", "Al", "Al", "As", "As", "As", "As", "Ga", "As", "Ga", "As", "Ga", "As", "Ga", "As", "Al", "Al", "Al", "Al", "As", "As", "As", "As", "Ga", "As", "Ga", "As", "Ga", "As", "Ga", "As", "As", "As", "Al", "Al", "As", "As", "Al", "Al", "Ga", "Ga", "Ga", "As", "As", "As", "As", "Ga", "As", "As", "Al", "Al", "Al", "Al", "Al", "As", "As", "As", "Rh", "Rh", "Rh", "Rh", "Rh", "Rh", "Rh", "Rh", "Rh", "Rh", "Rh", "Rh", "Nb", "Nb", "Rh", "Rh", "Nb", "Nb", "Rh", "Rh", "Rh", "Rh", "Nb", "Nb", "Rh", "Rh", "Rh", "Rh", "Rh", "Rh", "Rh", "Rh", "Rh", "Rh", "Rh", "Rh", "Nb", "Nb", "Nb", "Nb", "Nb", "Nb", "Rh", "Rh", "Rh", "Rh", "Rh", "Rh", "Rh", "Rh", "Rh", "Rh", "Rh", "Rh", "Rh", "Rh", "Rh", "Rh", "Rh", "Rh"], "cartesian_positions_angstrom": [[6.012, 10.239, -16.1], [2.02, 10.239, -16.099], [8.033, 8.228, -16.067], [4.019, 8.25, -16.062], [4.017, 0.869, -16.038], [0.003, 0.893, -16.023], [6.02, 6.413, -15.953], [2.011, 6.413, -15.953], [4.018, 4.52, -15.903], [8.033, 4.519, -15.905], [2.004, 2.674, -15.923], [6.029, 2.674, -15.922], [0.004, 10.199, -14.366], [4.019, 10.192, -14.296], [2.011, 8.399, -14.166], [6.027, 8.399, -14.166], [2.021, 0.707, -14.114], [6.017, 0.707, -14.114], [0.002, 6.486, -13.928], [4.017, 6.478, -13.928], [4.017, 2.628, -13.81], [0.003, 2.61, -13.811], [6.024, 4.567, -13.792], [2.013, 4.567, -13.792], [4.017, 0.467, -12.602], [0.004, 8.639, -12.563], [4.018, 8.562, -12.552], [0.002, 0.408, -12.567], [1.998, 6.73, -12.431], [6.037, 6.73, -12.431], [6.052, 2.452, -12.341], [1.983, 2.451, -12.341], [0.004, 4.575, -12.332], [4.019, 4.58, -12.325], [0.004, 11.375, -10.119], [1.952, 1.636, -9.999], [6.085, 1.635, -9.999], [6.032, 6.883, -10.009], [2.008, 6.883, -10.009], [4.017, 0.337, -10.014], [4.019, 5.503, -9.896], [0.004, 5.491, -9.898], [6.019, 8.508, -8.085], [2.012, 8.508, -8.085], [4.016, 9.954, -8.177], [8.031, 9.93, -8.122], [6.025, 2.851, -7.948], [2.007, 2.851, -7.948], [4.016, 4.17, -7.916], [8.03, 4.171, -7.909], [8.029, 0.0, -6.022], [6.022, 7.089, -6.022], [8.029, 5.667, -6.022], [6.022, 1.422, -6.022], [4.015, 0.0, -6.022], [2.007, 7.089, -6.022], [4.015, 5.667, -6.022], [2.007, 1.422, -6.022], [6.022, 8.5, -4.015], [6.022, 2.833, -4.015], [2.007, 8.5, -4.015], [2.007, 2.833, -4.015], [8.029, 9.911, -4.015], [8.029, 4.245, -4.015], [4.015, 9.911, -4.015], [4.015, 4.245, -4.015], [8.029, 0.0, -2.007], [6.022, 7.089, -2.007], [8.029, 5.667, -2.007], [6.022, 1.422, -2.007], [4.015, 0.0, -2.007], [2.007, 7.089, -2.007], [4.015, 5.667, -2.007], [2.007, 1.422, -2.007], [6.022, 8.5, 0.0], [6.022, 2.833, 0.0], [2.007, 8.5, 0.0], [2.007, 2.833, 0.0], [8.029, 9.911, 0.0], [8.029, 4.245, 0.0], [4.015, 9.911, 0.0], [4.015, 4.245, 0.0], [8.029, 0.0, 2.007], [6.022, 7.089, 2.007], [8.029, 5.667, 2.007], [6.022, 1.422, 2.007], [4.015, 0.0, 2.007], [2.007, 7.089, 2.007], [4.015, 5.667, 2.007], [2.007, 1.422, 2.007], [6.022, 8.5, 4.015], [6.022, 2.833, 4.015], [2.007, 8.5, 4.015], [2.007, 2.833, 4.015], [8.029, 9.911, 4.015], [8.029, 4.245, 4.015], [4.015, 9.911, 4.015], [4.015, 4.245, 4.015], [8.029, 0.0, 6.022], [6.022, 7.089, 6.022], [8.029, 5.667, 6.022], [6.022, 1.422, 6.022], [4.015, 0.0, 6.022], [2.007, 7.089, 6.022], [4.015, 5.667, 6.022], [2.007, 1.422, 6.022], [4.01, 9.837, 7.91], [8.025, 9.838, 7.916], [6.017, 8.519, 7.946], [2.004, 8.519, 7.946], [4.013, 4.267, 8.124], [8.025, 4.291, 8.18], [2.0, 2.843, 8.084], [6.023, 2.842, 8.085], [4.015, 11.155, 9.899], [0.0, 11.169, 9.896], [0.0, 6.005, 10.019], [2.013, 1.214, 10.007], [6.018, 1.214, 10.008], [5.967, 7.304, 9.999], [2.066, 7.305, 10.0], [4.014, 5.718, 10.116], [-0.004, 10.247, 12.328], [4.011, 10.243, 12.336], [2.034, 8.116, 12.342], [5.991, 8.117, 12.342], [2.018, 1.06, 12.43], [6.008, 1.061, 12.43], [4.013, 6.065, 12.566], [-0.002, 2.894, 12.556], [4.012, 2.97, 12.569], [-0.004, 6.128, 12.604], [2.002, 10.236, 13.793], [6.02, 10.236, 13.794], [4.011, 8.277, 13.812], [8.025, 8.294, 13.81], [-0.003, 0.811, 13.932], [4.011, 0.82, 13.931], [6.027, 6.37, 14.109], [1.995, 6.371, 14.11], [6.019, 2.728, 14.171], [2.005, 2.727, 14.172], [-0.002, 4.52, 14.301], [4.012, 4.528, 14.375], [6.011, 8.344, 15.921], [2.008, 8.344, 15.921], [-0.003, 10.194, 15.906], [4.011, 10.196, 15.91], [6.02, 0.748, 15.963], [1.997, 0.747, 15.963], [4.012, 6.559, 16.018], [-0.003, 6.535, 16.032], [-0.003, 2.578, 16.074], [4.012, 2.554, 16.078], [6.028, 4.567, 16.102], [1.991, 4.567, 16.103], [2.005, 6.493, 17.93], [2.005, 2.621, 17.952], [2.005, 10.202, 17.894], [6.02, 6.492, 17.93], [6.02, 2.621, 17.952], [6.021, 10.202, 17.894], [4.01, 4.559, 17.938], [4.011, 0.722, 17.943], [4.012, 8.366, 17.928], [-0.004, 4.56, 17.948], [-0.003, 0.723, 17.939], [-0.003, 8.362, 17.922], [2.002, 4.57, 19.846], [2.004, 0.756, 19.861], [2.001, 8.326, 19.859], [6.015, 4.57, 19.846], [6.014, 0.756, 19.861], [6.016, 8.326, 19.858], [4.01, 6.456, 19.845], [4.01, 2.665, 19.855], [4.01, 10.198, 19.868], [-0.005, 6.457, 19.851], [-0.004, 2.664, 19.853], [-0.005, 10.196, 19.864], [2.005, 6.429, 21.818], [2.005, 2.713, 21.767], [2.005, 10.176, 21.771], [6.02, 6.429, 21.818], [6.019, 2.713, 21.767], [6.019, 10.176, 21.771], [4.012, 4.589, 21.765], [4.01, 0.782, 21.768], [4.011, 8.278, 21.794], [-0.004, 4.585, 21.77], [-0.005, 0.78, 21.759], [-0.004, 8.28, 21.798]]}, "structure_relaxed_in_r2scan": {"lattice_angstrom": [[8.029, 0.0, 0.0], [0.0, 11.333, 0.0], [-4.022, 1.896, 39.688]], "species": ["Nb", "Nb", "Rh", "Rh", "Rh", "Rh", "Nb", "Nb", "Rh", "Rh", "Nb", "Nb", "Rh", "Rh", "Rh", "Rh", "Rh", "Rh", "Rh", "Rh", "Rh", "Rh", "Rh", "Rh", "As", "As", "As", "Al", "Al", "Al", "Al", "Al", "As", "As", "Ga", "As", "As", "As", "As", "Ga", "Ga", "Ga", "Al", "Al", "As", "As", "Al", "Al", "As", "As", "Ga", "As", "Ga", "As", "Ga", "As", "Ga", "As", "Al", "Al", "Al", "Al", "As", "As", "As", "As", "Ga", "As", "Ga", "As", "Ga", "As", "Ga", "As", "Al", "Al", "Al", "Al", "As", "As", "As", "As", "Ga", "As", "Ga", "As", "Ga", "As", "Ga", "As", "Al", "Al", "Al", "Al", "As", "As", "As", "As", "Ga", "As", "Ga", "As", "Ga", "As", "Ga", "As", "As", "As", "Al", "Al", "As", "As", "Al", "Al", "Ga", "Ga", "Ga", "As", "As", "As", "As", "Ga", "As", "As", "Al", "Al", "Al", "Al", "Al", "As", "As", "As", "Rh", "Rh", "Rh", "Rh", "Rh", "Rh", "Rh", "Rh", "Rh", "Rh", "Rh", "Rh", "Nb", "Nb", "Rh", "Rh", "Nb", "Nb", "Rh", "Rh", "Rh", "Rh", "Nb", "Nb", "Rh", "Rh", "Rh", "Rh", "Rh", "Rh", "Rh", "Rh", "Rh", "Rh", "Rh", "Rh", "Nb", "Nb", "Nb", "Nb", "Nb", "Nb", "Rh", "Rh", "Rh", "Rh", "Rh", "Rh", "Rh", "Rh", "Rh", "Rh", "Rh", "Rh", "Rh", "Rh", "Rh", "Rh", "Rh", "Rh"], "cartesian_positions_angstrom": [[6.014, 10.23, -16.063], [2.022, 10.23, -16.063], [8.033, 8.206, -16.063], [4.018, 8.233, -16.051], [4.018, 0.872, -16.024], [0.003, 0.883, -15.997], [6.02, 6.399, -15.962], [2.015, 6.399, -15.962], [4.018, 4.51, -15.878], [8.033, 4.519, -15.892], [2.005, 2.665, -15.939], [6.031, 2.665, -15.939], [0.003, 10.174, -14.362], [4.018, 10.181, -14.301], [2.013, 8.381, -14.181], [6.023, 8.381, -14.181], [2.021, 0.7, -14.11], [6.015, 0.699, -14.11], [0.003, 6.48, -13.938], [4.018, 6.479, -13.928], [4.018, 2.615, -13.822], [0.003, 2.618, -13.832], [6.026, 4.557, -13.82], [2.01, 4.557, -13.82], [4.018, 0.437, -12.588], [0.003, 8.654, -12.556], [4.018, 8.585, -12.541], [0.004, 0.37, -12.582], [1.996, 6.742, -12.427], [6.041, 6.742, -12.427], [6.051, 2.444, -12.342], [1.985, 2.444, -12.342], [0.003, 4.578, -12.332], [4.018, 4.58, -12.328], [0.002, 11.39, -10.137], [1.953, 1.664, -9.992], [6.081, 1.664, -9.992], [6.029, 6.867, -9.998], [2.006, 6.867, -9.998], [4.017, 0.364, -10.018], [4.018, 5.483, -9.902], [0.003, 5.474, -9.898], [6.023, 8.509, -8.1], [2.009, 8.509, -8.1], [4.016, 9.962, -8.176], [8.031, 9.944, -8.117], [6.02, 2.861, -7.947], [2.011, 2.861, -7.947], [4.016, 4.178, -7.899], [8.03, 4.172, -7.896], [8.029, 0.0, -6.022], [6.022, 7.089, -6.022], [8.029, 5.667, -6.022], [6.022, 1.422, -6.022], [4.015, 0.0, -6.022], [2.007, 7.089, -6.022], [4.015, 5.667, -6.022], [2.007, 1.422, -6.022], [6.022, 8.5, -4.015], [6.022, 2.833, -4.015], [2.007, 8.5, -4.015], [2.007, 2.833, -4.015], [8.029, 9.911, -4.015], [8.029, 4.245, -4.015], [4.015, 9.911, -4.015], [4.015, 4.245, -4.015], [8.029, 0.0, -2.007], [6.022, 7.089, -2.007], [8.029, 5.667, -2.007], [6.022, 1.422, -2.007], [4.015, 0.0, -2.007], [2.007, 7.089, -2.007], [4.015, 5.667, -2.007], [2.007, 1.422, -2.007], [6.022, 8.5, 0.0], [6.022, 2.833, 0.0], [2.007, 8.5, 0.0], [2.007, 2.833, 0.0], [8.029, 9.911, 0.0], [8.029, 4.245, 0.0], [4.015, 9.911, 0.0], [4.015, 4.245, 0.0], [8.029, 0.0, 2.007], [6.022, 7.089, 2.007], [8.029, 5.667, 2.007], [6.022, 1.422, 2.007], [4.015, 0.0, 2.007], [2.007, 7.089, 2.007], [4.015, 5.667, 2.007], [2.007, 1.422, 2.007], [6.022, 8.5, 4.015], [6.022, 2.833, 4.015], [2.007, 8.5, 4.015], [2.007, 2.833, 4.015], [8.029, 9.911, 4.015], [8.029, 4.245, 4.015], [4.015, 9.911, 4.015], [4.015, 4.245, 4.015], [8.029, 0.0, 6.022], [6.022, 7.089, 6.022], [8.029, 5.667, 6.022], [6.022, 1.422, 6.022], [4.015, 0.0, 6.022], [2.007, 7.089, 6.022], [4.015, 5.667, 6.022], [2.007, 1.422, 6.022], [4.013, 9.839, 7.898], [8.027, 9.844, 7.9], [6.022, 8.526, 7.95], [2.003, 8.526, 7.95], [4.013, 4.279, 8.12], [8.027, 4.297, 8.179], [2.005, 2.842, 8.102], [6.02, 2.842, 8.102], [4.013, 11.139, 9.902], [-0.002, 11.148, 9.906], [-0.002, 6.031, 10.027], [2.009, 1.199, 10.002], [6.016, 1.199, 10.002], [5.963, 7.332, 9.998], [2.063, 7.332, 9.998], [4.013, 5.721, 10.146], [-0.004, 10.25, 12.335], [4.011, 10.247, 12.34], [2.03, 8.114, 12.349], [5.993, 8.114, 12.349], [2.019, 1.079, 12.432], [6.004, 1.079, 12.432], [4.011, 6.037, 12.592], [-0.003, 2.919, 12.549], [4.011, 2.987, 12.563], [-0.003, 6.104, 12.597], [2.005, 10.229, 13.826], [6.017, 10.229, 13.826], [4.011, 8.288, 13.842], [8.026, 8.286, 13.83], [-0.004, 0.814, 13.936], [4.011, 0.817, 13.943], [6.03, 6.373, 14.118], [1.993, 6.372, 14.118], [6.02, 2.716, 14.19], [2.002, 2.716, 14.19], [-0.004, 4.514, 14.309], [4.011, 4.507, 14.371], [6.012, 8.344, 15.941], [2.01, 8.344, 15.941], [-0.004, 10.195, 15.887], [4.011, 10.205, 15.902], [6.023, 0.741, 15.977], [1.999, 0.741, 15.977], [4.011, 6.551, 16.004], [-0.004, 6.54, 16.031], [-0.004, 2.561, 16.061], [4.011, 2.53, 16.074], [6.03, 4.561, 16.071], [1.992, 4.561, 16.07], [2.008, 6.48, 17.921], [2.001, 2.62, 17.95], [2.003, 10.206, 17.92], [6.013, 6.48, 17.921], [6.02, 2.62, 17.95], [6.018, 10.206, 17.92], [4.011, 4.552, 17.919], [4.011, 0.722, 17.944], [4.011, 8.362, 17.911], [-0.004, 4.552, 17.937], [-0.004, 0.719, 17.934], [-0.004, 8.362, 17.914], [2.002, 4.56, 19.832], [2.005, 0.757, 19.861], [2.001, 8.322, 19.852], [6.018, 4.56, 19.832], [6.016, 0.757, 19.861], [6.02, 8.322, 19.852], [4.011, 6.448, 19.836], [4.011, 2.663, 19.849], [4.011, 10.194, 19.863], [-0.004, 6.454, 19.835], [-0.004, 2.66, 19.849], [-0.004, 10.195, 19.862], [2.003, 6.427, 21.78], [2.007, 2.705, 21.762], [2.002, 10.176, 21.759], [6.018, 6.427, 21.78], [6.014, 2.705, 21.762], [6.019, 10.176, 21.759], [4.011, 4.581, 21.766], [4.011, 0.779, 21.772], [4.011, 8.274, 21.781], [-0.004, 4.581, 21.759], [-0.004, 0.779, 21.759], [-0.004, 8.274, 21.788]]}}, {"contact_face": "(110)", "contact_strains_percent": [3.8, 3.6], "area_angstrom2": 45.5, "formula": "Al14As26Ga12Nb8Rh34", "electron_barrier_eV": 0.77, "hole_barrier_eV": 0.97, "interface_energy_J_per_m2": 0.23, "rough_electron_barriers_at_the_semiconductors_upper_and_lower_faces_from_the_field_in_its_middle_eV": [0.88, 0.66], "k_mesh": [4, 4, 1], "largest_force_eV_per_angstrom": 0.119, "relaxation_settled": true, "thickest_mixed_layer_angstrom": 1.5, "contact_atoms": 42, "contact_atoms_over_3.6_angstrom_from_the_semiconductors": 22, "structure_from_the_learned_potential": {"lattice_angstrom": [[4.015, 5.667, 0.0], [-4.015, 5.667, 0.0], [-0.005, 2.307, 39.031]], "species": ["Rh", "Rh", "Nb", "Nb", "Rh", "Rh", "Rh", "Rh", "Al", "Al", "Rh", "Rh", "As", "As", "Rh", "Rh", "As", "As", "Ga", "Ga", "Al", "Al", "As", "As", "Ga", "As", "Ga", "As", "Al", "Al", "As", "As", "Ga", "As", "Ga", "As", "Al", "Al", "As", "As", "Ga", "As", "Ga", "As", "Al", "Al", "As", "As", "Ga", "As", "Ga", "As", "As", "As", "Al", "Al", "Ga", "Ga", "As", "As", "As", "As", "Rh", "Rh", "Al", "Al", "Rh", "Rh", "Rh", "Rh", "Nb", "Nb", "Rh", "Rh", "Rh", "Rh", "Rh", "Rh", "Nb", "Nb", "Rh", "Rh", "Rh", "Rh", "Rh", "Rh", "Nb", "Nb", "Rh", "Rh", "Rh", "Rh", "Rh", "Rh"], "cartesian_positions_angstrom": [[2.007, 6.334, -15.754], [-2.007, 6.334, -15.754], [-2.011, 3.529, -15.657], [2.004, 3.529, -15.657], [0.002, 7.828, -14.462], [0.001, 2.162, -14.462], [-0.002, 10.692, -14.186], [-0.001, 5.025, -14.186], [2.008, 6.437, -13.272], [-2.007, 6.434, -13.272], [2.006, 3.362, -13.008], [-2.008, 3.364, -13.008], [-0.001, 4.081, -11.922], [-0.002, 9.748, -11.922], [-0.004, 7.335, -11.797], [-0.004, 1.668, -11.797], [-2.004, 7.12, -10.166], [2.01, 7.12, -10.166], [0.006, 5.555, -9.96], [0.006, 11.222, -9.96], [-2.006, 8.453, -8.076], [2.009, 8.453, -8.076], [0.002, 4.192, -7.981], [0.002, 9.858, -7.981], [4.015, 5.667, -6.022], [-2.007, 7.089, -6.022], [0.0, 5.667, -6.022], [2.007, 7.089, -6.022], [2.007, 2.833, -4.015], [2.007, 8.5, -4.015], [0.0, 9.911, -4.015], [0.0, 4.245, -4.015], [4.015, 5.667, -2.007], [-2.007, 7.089, -2.007], [0.0, 5.667, -2.007], [2.007, 7.089, -2.007], [-2.007, 8.5, 0.0], [2.007, 8.5, 0.0], [0.0, 9.911, 0.0], [0.0, 4.245, 0.0], [4.015, 5.667, 2.007], [-2.007, 7.089, 2.007], [0.0, 5.667, 2.007], [2.007, 7.089, 2.007], [-2.007, 8.5, 4.015], [2.007, 8.5, 4.015], [0.0, 9.911, 4.015], [0.0, 4.245, 4.015], [4.015, 5.667, 6.022], [-2.007, 7.089, 6.022], [0.0, 5.667, 6.022], [2.007, 7.089, 6.022], [-0.003, 4.22, 7.988], [-0.002, 9.887, 7.989], [-2.01, 8.468, 8.075], [2.005, 8.467, 8.076], [-0.004, 5.722, 9.9], [-0.001, 11.389, 9.901], [2.004, 7.132, 10.229], [-2.009, 7.138, 10.232], [-0.011, 3.934, 11.618], [-0.001, 9.601, 11.618], [2.001, 8.523, 12.356], [-2.014, 8.543, 12.361], [2.003, 6.039, 12.992], [-2.012, 6.059, 12.994], [-0.006, 4.526, 13.885], [-0.0, 10.193, 13.885], [-0.007, 1.672, 14.003], [-0.005, 7.339, 14.003], [-2.016, 8.662, 15.26], [1.999, 8.662, 15.266], [2.003, 5.818, 15.403], [-2.011, 5.817, 15.403], [-0.006, 4.367, 16.637], [-0.006, 10.034, 16.637], [-0.005, 1.558, 16.66], [-0.005, 7.225, 16.66], [1.999, 5.808, 18.004], [-2.016, 5.809, 18.004], [2.003, 8.643, 17.967], [-2.012, 8.643, 17.966], [-0.006, 1.556, 19.331], [-0.006, 7.222, 19.331], [-0.005, 10.055, 19.311], [-0.004, 4.388, 19.31], [-2.015, 8.639, 20.66], [1.999, 8.639, 20.661], [2.003, 5.811, 20.665], [-2.012, 5.811, 20.665], [-0.006, 10.05, 21.962], [-0.006, 4.384, 21.962], [-0.005, 7.22, 22.028], [-0.005, 1.553, 22.028]]}, "structure_relaxed_in_r2scan": {"lattice_angstrom": [[4.015, 5.667, 0.0], [-4.015, 5.667, 0.0], [-0.008, 2.361, 39.045]], "species": ["Rh", "Rh", "Nb", "Nb", "Rh", "Rh", "Rh", "Rh", "Al", "Al", "Rh", "Rh", "As", "As", "Rh", "Rh", "As", "As", "Ga", "Ga", "Al", "Al", "As", "As", "Ga", "As", "Ga", "As", "Al", "Al", "As", "As", "Ga", "As", "Ga", "As", "Al", "Al", "As", "As", "Ga", "As", "Ga", "As", "Al", "Al", "As", "As", "Ga", "As", "Ga", "As", "As", "As", "Al", "Al", "Ga", "Ga", "As", "As", "As", "As", "Rh", "Rh", "Al", "Al", "Rh", "Rh", "Rh", "Rh", "Nb", "Nb", "Rh", "Rh", "Rh", "Rh", "Rh", "Rh", "Nb", "Nb", "Rh", "Rh", "Rh", "Rh", "Rh", "Rh", "Nb", "Nb", "Rh", "Rh", "Rh", "Rh", "Rh", "Rh"], "cartesian_positions_angstrom": [[2.009, 6.268, -15.746], [-2.006, 6.268, -15.746], [-2.005, 3.473, -15.68], [2.009, 3.473, -15.68], [0.001, 7.764, -14.443], [0.001, 2.097, -14.443], [0.002, 10.551, -14.257], [0.002, 4.885, -14.257], [2.009, 6.421, -13.286], [-2.006, 6.42, -13.286], [2.009, 3.324, -12.998], [-2.006, 3.325, -12.997], [0.001, 4.161, -11.924], [0.001, 9.828, -11.924], [0.003, 7.418, -11.739], [0.002, 1.751, -11.739], [-2.004, 7.163, -10.16], [2.01, 7.163, -10.16], [0.004, 5.578, -9.967], [0.004, 11.244, -9.967], [-2.006, 8.473, -8.07], [2.009, 8.474, -8.07], [0.001, 4.216, -7.975], [0.001, 9.883, -7.975], [4.015, 5.667, -6.022], [-2.007, 7.089, -6.022], [0.0, 5.667, -6.022], [2.007, 7.089, -6.022], [2.007, 2.833, -4.015], [2.007, 8.5, -4.015], [0.0, 9.911, -4.015], [0.0, 4.245, -4.015], [4.015, 5.667, -2.007], [-2.007, 7.089, -2.007], [0.0, 5.667, -2.007], [2.007, 7.089, -2.007], [-2.007, 8.5, 0.0], [2.007, 8.5, 0.0], [0.0, 9.911, 0.0], [0.0, 4.245, 0.0], [4.015, 5.667, 2.007], [-2.007, 7.089, 2.007], [0.0, 5.667, 2.007], [2.007, 7.089, 2.007], [-2.007, 8.5, 4.015], [2.007, 8.5, 4.015], [0.0, 9.911, 4.015], [0.0, 4.245, 4.015], [4.015, 5.667, 6.022], [-2.007, 7.089, 6.022], [0.0, 5.667, 6.022], [2.007, 7.089, 6.022], [-0.002, 4.241, 7.981], [-0.002, 9.908, 7.981], [-2.009, 8.486, 8.079], [2.005, 8.485, 8.079], [-0.005, 5.736, 9.921], [-0.003, 11.402, 9.921], [2.003, 7.155, 10.208], [-2.011, 7.158, 10.209], [-0.008, 3.942, 11.624], [-0.004, 9.608, 11.624], [2.001, 8.524, 12.376], [-2.014, 8.531, 12.377], [2.001, 6.034, 13.012], [-2.014, 6.043, 13.014], [-0.007, 4.464, 13.9], [-0.005, 10.131, 13.9], [-0.007, 1.646, 13.996], [-0.006, 7.312, 13.996], [-2.014, 8.661, 15.27], [2.001, 8.66, 15.272], [2.001, 5.783, 15.408], [-2.014, 5.783, 15.409], [-0.006, 4.364, 16.66], [-0.006, 10.031, 16.66], [-0.006, 1.549, 16.657], [-0.006, 7.215, 16.657], [2.001, 5.809, 18.004], [-2.014, 5.81, 18.004], [2.001, 8.638, 17.967], [-2.014, 8.638, 17.966], [-0.006, 1.53, 19.319], [-0.006, 7.197, 19.319], [-0.006, 10.035, 19.33], [-0.006, 4.368, 19.33], [-2.014, 8.643, 20.666], [2.001, 8.643, 20.666], [2.001, 5.809, 20.669], [-2.014, 5.809, 20.669], [-0.007, 10.048, 21.976], [-0.007, 4.381, 21.976], [-0.006, 7.219, 22.013], [-0.007, 1.552, 22.013]]}}, {"contact_face": "(100)", "contact_strains_percent": [3.6, -2.1], "area_angstrom2": 91.0, "formula": "Al31As52Ga25Nb18Rh66", "electron_barrier_eV": 0.9, "hole_barrier_eV": 0.84, "interface_energy_J_per_m2": 0.49, "rough_electron_barriers_at_the_semiconductors_upper_and_lower_faces_from_the_field_in_its_middle_eV": [1.02, 0.78], "k_mesh": [6, 2, 1], "largest_force_eV_per_angstrom": 0.045, "relaxation_settled": true, "thickest_mixed_layer_angstrom": 0.0, "contact_atoms": 84, "contact_atoms_over_3.6_angstrom_from_the_semiconductors": 42, "structure_from_the_learned_potential": {"lattice_angstrom": [[0.0, 5.667, 0.0], [-16.059, 0.0, 0.0], [4.484, 2.798, 39.535]], "species": ["Rh", "Rh", "Nb", "Rh", "Nb", "Rh", "Nb", "Rh", "Rh", "Nb", "Nb", "Nb", "Rh", "Rh", "Rh", "Rh", "Rh", "Rh", "Rh", "Rh", "Rh", "Rh", "Rh", "Rh", "Al", "As", "Al", "Al", "Al", "Al", "As", "As", "Al", "As", "As", "As", "As", "Ga", "As", "Ga", "Ga", "Ga", "Al", "Al", "Al", "Al", "As", "As", "As", "As", "Ga", "As", "Ga", "As", "Ga", "As", "Ga", "As", "Al", "Al", "Al", "Al", "As", "As", "As", "As", "Ga", "As", "Ga", "As", "Ga", "As", "Ga", "As", "Al", "Al", "Al", "Al", "As", "As", "As", "As", "Ga", "As", "Ga", "As", "Ga", "As", "Ga", "As", "Al", "Al", "Al", "Al", "As", "As", "As", "As", "Ga", "As", "Ga", "As", "Ga", "As", "Ga", "As", "As", "As", "As", "As", "Al", "Al", "Al", "Al", "Ga", "Ga", "Ga", "Ga", "As", "As", "As", "As", "Ga", "Al", "Al", "Al", "As", "Al", "Al", "As", "As", "As", "Rh", "Rh", "Rh", "Rh", "Rh", "Rh", "Rh", "Rh", "Rh", "Rh", "Rh", "Rh", "Nb", "Nb", "Nb", "Nb", "Rh", "Rh", "Nb", "Rh", "Rh", "Rh", "Nb", "Rh", "Rh", "Rh", "Rh", "Rh", "Rh", "Rh", "Rh", "Rh", "Rh", "Rh", "Rh", "Rh", "Nb", "Nb", "Nb", "Nb", "Nb", "Nb", "Rh", "Rh", "Rh", "Rh", "Rh", "Rh", "Rh", "Rh", "Rh", "Rh", "Rh", "Rh", "Rh", "Rh", "Rh", "Rh", "Rh", "Rh"], "cartesian_positions_angstrom": [[-0.508, 4.711, -15.996], [-13.874, 1.905, -15.961], [-8.529, 4.718, -15.899], [-11.206, 4.716, -15.895], [-13.9, 4.715, -15.936], [-3.17, 1.878, -15.878], [-0.482, 1.896, -15.911], [-5.849, 4.69, -15.816], [-8.54, 1.851, -15.812], [-5.844, 1.87, -15.845], [-3.158, 4.703, -15.861], [-11.22, 1.885, -15.841], [-15.229, 0.475, -14.107], [-15.229, 3.319, -14.075], [-1.788, 0.438, -14.019], [-12.61, 0.482, -14.001], [-1.78, 3.313, -13.991], [-12.613, 3.3, -13.962], [-9.918, 3.308, -13.889], [-4.477, 0.458, -13.877], [-4.462, 3.26, -13.855], [-7.195, 3.285, -13.809], [-7.189, 0.408, -13.812], [-9.924, 0.365, -13.806], [-14.089, 1.901, -12.464], [-0.29, 4.749, -12.47], [-11.305, 1.896, -12.422], [-8.615, 1.862, -12.374], [-2.882, 1.872, -12.374], [-5.793, 1.871, -12.312], [-11.583, 4.726, -12.364], [-5.722, 4.66, -12.312], [-3.036, 4.7, -12.347], [-8.557, 4.674, -12.258], [-10.007, 1.603, -10.126], [-14.051, 1.354, -10.079], [-2.05, 1.536, -10.047], [-0.106, 5.686, -10.088], [-5.918, 1.336, -9.938], [-3.864, 5.48, -10.044], [-11.975, 5.644, -10.01], [-8.005, 5.662, -9.958], [-14.083, 2.812, -8.064], [-5.996, 2.829, -8.012], [-2.011, 2.849, -8.003], [-10.038, 2.853, -8.004], [-0.009, 4.251, -8.076], [-12.048, 4.217, -8.039], [-8.032, 4.214, -8.012], [-4.01, 4.215, -7.978], [-12.044, 0.0, -6.022], [-14.051, 1.422, -6.022], [-8.029, 0.0, -6.022], [-10.037, 1.422, -6.022], [-4.015, 0.0, -6.022], [-6.022, 1.422, -6.022], [0.0, 0.0, -6.022], [-2.007, 1.422, -6.022], [-14.051, 2.833, -4.015], [-10.037, 2.833, -4.015], [-6.022, 2.833, -4.015], [-2.007, 2.833, -4.015], [-12.044, 4.245, -4.015], [-8.029, 4.245, -4.015], [-4.015, 4.245, -4.015], [0.0, 4.245, -4.015], [-12.044, 0.0, -2.007], [-14.051, 1.422, -2.007], [-8.029, 0.0, -2.007], [-10.037, 1.422, -2.007], [-4.015, 0.0, -2.007], [-6.022, 1.422, -2.007], [0.0, 0.0, -2.007], [-2.007, 1.422, -2.007], [-14.051, 2.833, 0.0], [-10.037, 2.833, 0.0], [-6.022, 2.833, 0.0], [-2.007, 2.833, 0.0], [-12.044, 4.245, 0.0], [-8.029, 4.245, 0.0], [-4.015, 4.245, 0.0], [0.0, 4.245, 0.0], [-12.044, 0.0, 2.007], [-14.051, 1.422, 2.007], [-8.029, 0.0, 2.007], [-10.037, 1.422, 2.007], [-4.015, 0.0, 2.007], [-6.022, 1.422, 2.007], [0.0, 0.0, 2.007], [-2.007, 1.422, 2.007], [-14.051, 2.833, 4.015], [-10.037, 2.833, 4.015], [-6.022, 2.833, 4.015], [-2.007, 2.833, 4.015], [-12.044, 4.245, 4.015], [-8.029, 4.245, 4.015], [-4.015, 4.245, 4.015], [0.0, 4.245, 4.015], [-12.044, 0.0, 6.022], [-14.051, 1.422, 6.022], [-8.029, 0.0, 6.022], [-10.037, 1.422, 6.022], [-4.015, 0.0, 6.022], [-6.022, 1.422, 6.022], [0.0, 0.0, 6.022], [-2.007, 1.422, 6.022], [-7.998, 4.202, 7.972], [-0.037, 4.207, 7.975], [-12.051, 4.212, 8.095], [-4.016, 4.291, 8.072], [-2.042, 2.854, 8.0], [-5.987, 2.855, 8.001], [-14.111, 2.827, 8.042], [-9.992, 2.83, 8.043], [-12.057, 0.334, 9.777], [-7.796, 5.452, 10.025], [-4.014, 5.781, 10.048], [-0.24, 5.386, 10.085], [-14.292, 1.33, 9.999], [-9.82, 1.337, 10.008], [-1.989, 1.503, 10.028], [-6.03, 1.515, 10.032], [-6.829, 4.657, 12.234], [-1.289, 4.679, 12.359], [-14.699, 1.862, 12.39], [-9.44, 1.859, 12.403], [-4.034, 4.753, 12.43], [-6.557, 1.857, 12.425], [-1.527, 1.862, 12.424], [-14.57, 4.641, 12.472], [-9.611, 4.64, 12.484], [-12.074, 1.821, 12.589], [-8.08, 3.259, 13.912], [-0.01, 3.253, 13.914], [-8.081, 0.421, 13.923], [-0.002, 0.434, 13.925], [-5.371, 3.308, 13.983], [-2.721, 3.296, 13.988], [-5.374, 0.424, 14.024], [-2.71, 0.431, 14.03], [-13.398, 0.402, 14.099], [-10.753, 0.405, 14.101], [-13.395, 3.241, 14.119], [-10.759, 3.241, 14.125], [-1.385, 4.677, 15.903], [-4.05, 1.866, 15.91], [-6.697, 4.679, 15.908], [-9.383, 1.828, 15.939], [-6.718, 1.859, 15.917], [-1.364, 1.858, 15.928], [-14.758, 1.83, 15.953], [-14.796, 4.666, 15.973], [-9.348, 4.667, 15.969], [-4.039, 4.68, 15.988], [-12.076, 4.677, 16.037], [-12.076, 1.815, 16.048], [-2.705, 3.261, 17.883], [-0.052, 0.429, 17.887], [-8.038, 3.258, 17.883], [-5.374, 0.436, 17.873], [-13.436, 3.255, 17.895], [-10.717, 0.418, 17.896], [-5.375, 3.262, 17.877], [-2.706, 0.432, 17.881], [-10.718, 3.254, 17.89], [-8.037, 0.432, 17.88], [-0.05, 3.255, 17.895], [-13.437, 0.415, 17.904], [-4.039, 1.842, 19.815], [-1.378, 4.676, 19.808], [-9.372, 1.85, 19.794], [-6.703, 4.681, 19.787], [-14.778, 1.843, 19.813], [-12.081, 4.67, 19.787], [-4.036, 4.676, 19.822], [-1.387, 1.837, 19.826], [-9.375, 4.675, 19.791], [-6.692, 1.843, 19.801], [-14.781, 4.67, 19.813], [-12.082, 1.841, 19.784], [-2.706, 3.256, 21.781], [-0.047, 0.417, 21.752], [-8.039, 3.269, 21.7], [-5.371, 0.425, 21.753], [-13.428, 3.259, 21.69], [-10.734, 0.429, 21.661], [-5.372, 3.259, 21.749], [-2.708, 0.413, 21.785], [-10.733, 3.267, 21.672], [-8.035, 0.427, 21.697], [-0.045, 3.256, 21.759], [-13.429, 0.425, 21.689]]}, "structure_relaxed_in_r2scan": {"lattice_angstrom": [[0.0, 5.667, 0.0], [-16.059, 0.0, 0.0], [4.494, 2.792, 39.508]], "species": ["Rh", "Rh", "Nb", "Rh", "Nb", "Rh", "Nb", "Rh", "Rh", "Nb", "Nb", "Nb", "Rh", "Rh", "Rh", "Rh", "Rh", "Rh", "Rh", "Rh", "Rh", "Rh", "Rh", "Rh", "Al", "As", "Al", "Al", "Al", "Al", "As", "As", "Al", "As", "As", "As", "As", "Ga", "As", "Ga", "Ga", "Ga", "Al", "Al", "Al", "Al", "As", "As", "As", "As", "Ga", "As", "Ga", "As", "Ga", "As", "Ga", "As", "Al", "Al", "Al", "Al", "As", "As", "As", "As", "Ga", "As", "Ga", "As", "Ga", "As", "Ga", "As", "Al", "Al", "Al", "Al", "As", "As", "As", "As", "Ga", "As", "Ga", "As", "Ga", "As", "Ga", "As", "Al", "Al", "Al", "Al", "As", "As", "As", "As", "Ga", "As", "Ga", "As", "Ga", "As", "Ga", "As", "As", "As", "As", "As", "Al", "Al", "Al", "Al", "Ga", "Ga", "Ga", "Ga", "As", "As", "As", "As", "Ga", "Al", "Al", "Al", "As", "Al", "Al", "As", "As", "As", "Rh", "Rh", "Rh", "Rh", "Rh", "Rh", "Rh", "Rh", "Rh", "Rh", "Rh", "Rh", "Nb", "Nb", "Nb", "Nb", "Rh", "Rh", "Nb", "Rh", "Rh", "Rh", "Nb", "Rh", "Rh", "Rh", "Rh", "Rh", "Rh", "Rh", "Rh", "Rh", "Rh", "Rh", "Rh", "Rh", "Nb", "Nb", "Nb", "Nb", "Nb", "Nb", "Rh", "Rh", "Rh", "Rh", "Rh", "Rh", "Rh", "Rh", "Rh", "Rh", "Rh", "Rh", "Rh", "Rh", "Rh", "Rh", "Rh", "Rh"], "cartesian_positions_angstrom": [[-0.512, 4.715, -15.989], [-13.879, 1.916, -15.927], [-8.536, 4.715, -15.934], [-11.202, 4.719, -15.895], [-13.913, 4.724, -15.919], [-3.174, 1.878, -15.85], [-0.487, 1.897, -15.862], [-5.865, 4.703, -15.84], [-8.55, 1.866, -15.811], [-5.854, 1.869, -15.855], [-3.158, 4.707, -15.862], [-11.23, 1.889, -15.86], [-15.23, 0.47, -14.106], [-15.23, 3.336, -14.073], [-1.793, 0.435, -14.016], [-12.608, 0.502, -14.003], [-1.79, 3.343, -13.993], [-12.605, 3.318, -13.958], [-9.92, 3.34, -13.886], [-4.491, 0.448, -13.893], [-4.484, 3.266, -13.888], [-7.202, 3.304, -13.84], [-7.201, 0.408, -13.84], [-9.935, 0.381, -13.811], [-14.108, 1.913, -12.482], [-0.291, 4.751, -12.466], [-11.286, 1.916, -12.436], [-8.605, 1.879, -12.428], [-2.874, 1.882, -12.415], [-5.8, 1.873, -12.328], [-11.606, 4.755, -12.356], [-5.73, 4.652, -12.319], [-3.051, 4.704, -12.318], [-8.565, 4.695, -12.267], [-10.011, 1.576, -10.122], [-14.043, 1.338, -10.081], [-2.055, 1.562, -10.052], [-0.12, 5.692, -10.097], [-5.905, 1.303, -9.947], [-3.815, 5.437, -10.022], [-11.973, 5.636, -9.986], [-8.005, 5.658, -9.944], [-14.089, 2.807, -8.079], [-5.991, 2.814, -8.037], [-2.006, 2.85, -8.008], [-10.035, 2.847, -8.013], [-0.009, 4.263, -8.069], [-12.051, 4.208, -8.022], [-8.024, 4.209, -8.003], [-4.008, 4.212, -7.945], [-12.044, 0.0, -6.022], [-14.051, 1.422, -6.022], [-8.029, 0.0, -6.022], [-10.037, 1.422, -6.022], [-4.015, 0.0, -6.022], [-6.022, 1.422, -6.022], [0.0, 0.0, -6.022], [-2.007, 1.422, -6.022], [-14.051, 2.833, -4.015], [-10.037, 2.833, -4.015], [-6.022, 2.833, -4.015], [-2.007, 2.833, -4.015], [-12.044, 4.245, -4.015], [-8.029, 4.245, -4.015], [-4.015, 4.245, -4.015], [0.0, 4.245, -4.015], [-12.044, 0.0, -2.007], [-14.051, 1.422, -2.007], [-8.029, 0.0, -2.007], [-10.037, 1.422, -2.007], [-4.015, 0.0, -2.007], [-6.022, 1.422, -2.007], [0.0, 0.0, -2.007], [-2.007, 1.422, -2.007], [-14.051, 2.833, 0.0], [-10.037, 2.833, 0.0], [-6.022, 2.833, 0.0], [-2.007, 2.833, 0.0], [-12.044, 4.245, 0.0], [-8.029, 4.245, 0.0], [-4.015, 4.245, 0.0], [0.0, 4.245, 0.0], [-12.044, 0.0, 2.007], [-14.051, 1.422, 2.007], [-8.029, 0.0, 2.007], [-10.037, 1.422, 2.007], [-4.015, 0.0, 2.007], [-6.022, 1.422, 2.007], [0.0, 0.0, 2.007], [-2.007, 1.422, 2.007], [-14.051, 2.833, 4.015], [-10.037, 2.833, 4.015], [-6.022, 2.833, 4.015], [-2.007, 2.833, 4.015], [-12.044, 4.245, 4.015], [-8.029, 4.245, 4.015], [-4.015, 4.245, 4.015], [0.0, 4.245, 4.015], [-12.044, 0.0, 6.022], [-14.051, 1.422, 6.022], [-8.029, 0.0, 6.022], [-10.037, 1.422, 6.022], [-4.015, 0.0, 6.022], [-6.022, 1.422, 6.022], [0.0, 0.0, 6.022], [-2.007, 1.422, 6.022], [-7.996, 4.196, 7.937], [-0.038, 4.205, 7.944], [-12.05, 4.203, 8.096], [-4.015, 4.312, 8.067], [-2.048, 2.86, 8.007], [-5.979, 2.861, 8.006], [-14.114, 2.816, 8.068], [-9.989, 2.818, 8.07], [-12.058, 0.351, 9.766], [-7.728, 5.424, 9.993], [-4.018, 5.798, 10.065], [-0.31, 5.356, 10.056], [-14.323, 1.303, 10.012], [-9.795, 1.312, 10.02], [-1.999, 1.534, 10.042], [-6.03, 1.55, 10.046], [-6.879, 4.634, 12.204], [-1.25, 4.666, 12.332], [-14.718, 1.863, 12.41], [-9.419, 1.858, 12.425], [-4.032, 4.738, 12.434], [-6.537, 1.858, 12.47], [-1.543, 1.863, 12.464], [-14.536, 4.64, 12.51], [-9.646, 4.639, 12.514], [-12.071, 1.831, 12.59], [-8.085, 3.263, 13.96], [-0.001, 3.256, 13.958], [-8.082, 0.404, 13.957], [0.001, 0.418, 13.961], [-5.372, 3.328, 13.997], [-2.713, 3.315, 14.002], [-5.369, 0.411, 14.034], [-2.707, 0.413, 14.032], [-13.397, 0.42, 14.115], [-10.754, 0.42, 14.119], [-13.393, 3.231, 14.135], [-10.758, 3.23, 14.139], [-1.392, 4.68, 15.912], [-4.049, 1.861, 15.865], [-6.689, 4.684, 15.91], [-9.389, 1.826, 15.959], [-6.722, 1.856, 15.906], [-1.363, 1.854, 15.916], [-14.753, 1.828, 15.975], [-14.778, 4.667, 15.983], [-9.366, 4.668, 15.978], [-4.04, 4.681, 15.989], [-12.077, 4.667, 16.029], [-12.074, 1.823, 16.056], [-2.703, 3.254, 17.874], [-0.046, 0.429, 17.885], [-8.042, 3.255, 17.879], [-5.374, 0.441, 17.866], [-13.43, 3.252, 17.903], [-10.724, 0.415, 17.899], [-5.377, 3.254, 17.867], [-2.706, 0.437, 17.871], [-10.723, 3.256, 17.896], [-8.041, 0.431, 17.877], [-0.045, 3.251, 17.89], [-13.43, 0.416, 17.906], [-4.04, 1.843, 19.794], [-1.377, 4.672, 19.78], [-9.376, 1.848, 19.791], [-6.703, 4.677, 19.765], [-14.774, 1.839, 19.811], [-12.08, 4.67, 19.794], [-4.036, 4.678, 19.792], [-1.385, 1.838, 19.817], [-9.38, 4.675, 19.78], [-6.695, 1.844, 19.793], [-14.777, 4.671, 19.803], [-12.08, 1.84, 19.793], [-2.709, 3.262, 21.756], [-0.045, 0.409, 21.74], [-8.038, 3.275, 21.69], [-5.371, 0.416, 21.724], [-13.43, 3.26, 21.682], [-10.725, 0.425, 21.659], [-5.372, 3.267, 21.723], [-2.707, 0.403, 21.756], [-10.727, 3.272, 21.667], [-8.037, 0.419, 21.682], [-0.044, 3.258, 21.743], [-13.431, 0.42, 21.681]]}}], "notes_on_the_results": {"notes": ["in 1 of its 3 cells the two crystals have mixed, so the interface isn't abrupt: the barrier there is that of the mixed layer found, and not of the contact's own crystal and face, and the interface energy includes the heat of that reaction, as far as this thin cell and short search let it go", "the search could add or remove atoms at the chemical potentials given, as if from a reservoir, and the interface energy includes what that gained; had the two crystals been their only source, with pure elements left over or the alloy's proportions shifted, the same cells would give 0.88 J/m², or less if those elements reacted in turn"]}, "run_times": ["structure search with the learned potential PET-MAD, 4 runs (94 to 192 atoms): 816 to 1,352 s each on 16 vCPUs (AMD EPYC).", "r²SCAN relaxation in our DFT code, 3 runs (94 to 192 atoms): 101 to 602 s each on 16 vCPUs (AMD EPYC, Intel Xeon).", "r²SCAN single point in our DFT code (192 atoms): 297 s on 60 vCPUs (AMD EPYC).", "r²SCAN single point in our DFT code (94 atoms): 122 s on 16 vCPUs (Intel Xeon).", "r²SCAN single point in our DFT code (192 atoms): 207 s on 60 vCPUs (AMD EPYC)."]}